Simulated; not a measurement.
{"fragment": "CH3N(C)CHCO", "formula": "C4H4NO", "face": "Co(0001)", "about": "Part of a network of reactions for the thermal atomic layer deposition of Co on itself. The slab was cut from the crystal at rev-vdW-DF2's lattice (a = 2.478, c = 4.003 Å), and is 6.0 Å thick, with its lowest 50% of atoms held. It's a magnet in rev-vdW-DF2, with up to 1.7 μB on an atom, and the learned potentials that proposed its structures take no spin. In rev-vdW-DF2's tests of this slab with Cl, CO and an adatom, a finer k-mesh than the energies' moved an energy of adsorption by up to 0.02 eV (1.2%), a wider cell (where the site was the same) by 0.01 eV (0.7%), and more held layers by 0.02 eV (0.9%), where the percentages are of those energies' mean size. r²SCAN+rVV10 makes the clean slab a stronger magnet than rev-vdW-DF2 does (1.80 μB an atom against 1.67), and can stand apart on it: counted from CH₄ and H₂, it puts a C atom 0.67 eV higher, against at most 0.13 on the pure metals without spin.", "method": "Plane-wave PAW DFT. rev-vdW-DF2 made the structures and vibrations, from starts that learned potentials proposed, and r²SCAN+rVV10, optB88-vdW and RPBE are single points on those structures. optB88-vdW is close kin to rev-vdW-DF2, so their agreement shows little, and RPBE has no dispersion, so it binds large fragments too weakly. A star marks what is adsorbed. Each fragment is alone in its cell on a clean face, where a film that grows is crowded and rough. Energies are electronic, with no zero-point energy unless they say so. The slab is Co64, with its lowest 32 atoms held, in a cell of 0.85 nm² by 22.5 Å, with a dipole correction. Its k-mesh is 2×2 shifted for structures and 3×3 shifted for energies, which are extrapolated from a Gaussian smearing of 0.2 eV. Each energy had a search for lower electronic states. rev-vdW-DF2's also tested for a magnet, and the other methods have spin only where it found one. Free molecules and solids were relaxed in rev-vdW-DF2 too, in cells and meshes of their own, and each method has one cutoff for them and the slab. Atoms count as bonded within 1.22 times the sum of their covalent radii plus 0.1 Å, and hollows of different stacking aren't told apart. Wavenumbers are with the slab held still, so by the reduced mass the stretch of a bond to one of its atoms is too low, by up to about half where that atom is much the lighter.", "search": "The learned potential PET-MAD relaxed 112 starts, which were made by docking it at random sites. It then tried 96 changes to the lowest. Another learned potential relaxed 144 more starts. DFT relaxed 5 of the proposed structures.", "known_errors": ["Against 9 binding energies of H, O and small molecules on Ru, Rh and Ir, derived from measurements, the mean absolute error was 0.33 eV (29% of the mean size) in rev-vdW-DF2, 0.49 (43%) in r²SCAN+rVV10, 0.33 (29%) in optB88-vdW and 0.29 (25%) in RPBE. In rev-vdW-DF2, all of them were too strong. RPBE's error is mostly that of NH₃ and two alkanes, which it binds too weakly or not at all. In rev-vdW-DF2, 7 differences between them of over 0.2 eV (0.61 on average) were 25% off, and 100% had the right sign. So rev-vdW-DF2 missed our pass mark (0.2 eV and 25%, with differences under 50% off and 85% right in sign). Trends between faces are barely tested. No measured case had a halogen, a precursor or a large ligand, or was on Mo or a compound.", "A random 75 early fragments were searched again, about three times as hard and from another seed. In rev-vdW-DF2 that found a state over 0.1 eV lower (3% of a mean formation energy) in 6 of them, by at most 0.8 eV. The larger ones among them had had about 50 to 65 starts on PET-MAD, where later ones have 112."], "formation_energy_eV": {"reaction": "4 CH4(g) + NH3(g) + H2O(g) → CH3N(C)CHCO* + 8.5 H2(g)", "rev-vdW-DF2": 5.01, "r²SCAN+rVV10": 5.84, "optB88-vdW": 5.0, "RPBE": 7.1, "range": "2.10 eV, 37% of their mean size (0.84 eV without RPBE)", "signs": "agree"}, "in_rev-vdW-DF2": {"bonded": "C to 3 Co (×2); O to 2 Co", "bonds_to_the_slab_Å": {"C1–Co(s)": [1.87, 1.88, 1.89], "C9–Co(s)": [1.9, 2.36, 2.36], "O10–Co(s)": [2.08, 2.08]}, "own_bonds_Å": {"C1–N2": 1.37, "N2–C3": 1.46, "N2–C7": 1.38, "C7–C9": 1.39, "C9–O10": 1.34}, "bader_charge_e": -1.0, "bader_charges_e": {"C1": -0.05, "N2": -1.15, "C3": 0.34, "C7": 0.38, "C9": 0.36, "O10": -1.07}, "work_function_eV": {"clean": 5.21, "with_it": 4.1}, "d_band_centre_of_the_bonded_atoms_when_clean_eV": -1.39, "moment_of_the_cell_μB": {"clean": 106.89, "with_it": 104.73}, "largest_move_of_a_slab_atom_Å": 0.1, "wavenumbers_cm-1": "52 94 114 134 190 246 323 326 375 379 483 507 568 660 682 981 1045 1076 1091 1137 1277 1309 1379 1426 1428 1455 2944 3006 3053 3100", "poses_and_their_eV_above_it_on_the_structures_mesh": [["C to 3 Co (×2); O to 2 Co", 0.0], ["C to 3 Co; C to 1 Co; O to 2 Co", 0.04], ["C to 3 Co (×2); N to 1 Co; C to 1 Co; O to 1 Co", 0.16], ["C to 3 Co (×2); N to 1 Co; C to 1 Co; O to 1 Co", 0.3]], "structure_Å": "C1 0.00 0.00 1.22; N2 0.25 -0.14 2.55; C3 -0.64 0.38 3.59; H4 -1.49 0.86 3.10; H5 -1.00 -0.44 4.23; H6 -0.11 1.12 4.21; C7 1.41 -0.81 2.84; H8 1.71 -0.98 3.87; C9 2.10 -1.21 1.70; O10 3.26 -1.88 1.71; Co(s) -1.27 -0.74 0.03; Co(s) 1.28 -0.74 0.06; Co(s) 0.00 1.46 0.03; Co(s) 2.48 -2.90 0.09; Co(s) 3.75 -0.69 0.09"}, "run_times": ["a search for a fragment's poses with the learned potential PET-MAD (74 atoms): 1,320 s on 16 vCPUs (Intel Xeon).", "relaxations with a learned potential, and not DFT (74 atoms): 22 s on one shared H100.", "rev-vdW-DF2 relaxation of a slab, 6 runs (64 to 74 atoms): 82 to 690 s each on 16 vCPUs (AMD EPYC, Intel Xeon).", "rev-vdW-DF2 single point on a slab, with a search for lower electronic states, 4 runs (64 to 74 atoms): 138 to 304 s each on 16 vCPUs (Intel Xeon).", "r²SCAN+rVV10 single point on a slab, with a search for lower electronic states, 2 runs (64 to 74 atoms): 241 to 668 s each on 16 vCPUs (AMD EPYC, Intel Xeon).", "optB88-vdW single point on a slab, with a search for lower electronic states, 2 runs (64 to 74 atoms): 227 to 277 s each on 16 vCPUs (Intel Xeon).", "RPBE single point on a slab, with a search for lower electronic states, 2 runs (64 to 74 atoms): 124 to 146 s each on 16 vCPUs (AMD EPYC).", "rev-vdW-DF2 force constants of an adsorbate by finite differences in the DFT code, 2 runs (74 atoms): 543 to 651 s each on 16 vCPUs (AMD EPYC)."]}